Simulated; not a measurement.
{"material": "amorphous SiO₂/largely crystalline HfO₂ with an oxide layer of 50% La and 50% Sc", "family": "dipole layers between amorphous silica and largely crystalline hafnia", "design": {"dopant": "La", "codopant": "Sc", "share": 50}, "added_cations_1e14_per_cm2": {"La": 3.63, "Sc": 3.63}, "method": "Learned potentials made this structure. NEP89 quenched the two films, and PET-MAD relaxed them, and then, with every mass set to 25 u, melted the middle of the stack at 5000 K, held it at 3200 K for 4.5 ps, cooled it to 1400 K in 9 ps and then to 100 K, and relaxed it. r²SCAN at 500 eV (PAW, Γ point, dipole correction) then relaxed it for up to 12 steps, towards 0.12 eV/Å. Atoms tagged 0 stayed where the potentials put them, and those tagged 2 moved as one body. The undoped stacks' and crystalline oxides' values were calculated beforehand in the DFT code, with the same PAW files. A threshold shift is the vacuum step of a blank, which is the same stack with a layer of HfO₂, less this stack's.", "check_against_measurements": "This method missed its check: for six elements, differences between mean shifts were 0.32 V off, where 0.25 was allowed and predicting no change gives 0.44. That supports a large change's direction, and not its size. The other quantities are unchecked. Measured with Sc alone, in other stacks: −0.05 V for a whole film of its oxide, with fixed charge taken out (Adachi et al., ECS Transactions 11(4), 157, 2007).", "limits": "There is no silicon channel, gate metal or fixed charge, and the layer was put at the interface by hand. The potentials have no explicit long-range electrostatics. PET-MAD's energies favour large dipoles more than r²SCAN's do, so it probably exaggerates differences between layers. The slab's free faces can set its gap. The melt's height is fixed by an assumed volume for each oxide, which the added thickness mostly repeats.", "note": "This is one small glass. Its step scatters from glass to glass by 0.6 to 1.2 V, depending on the layer, so only the mean of many is a prediction. A state's shares are as the DFT code divides it among the atoms, and another division would give other shares.", "zero_of_the_shifts": "The blank only adds HfO₂ to HfO₂, which should shift nothing, yet its vacuum step lies 0.26 ± 0.05 V from that of the stack with no layer, for an unknown cause. So the zero of these shifts is unsure by about that much, and those from the blank were mostly more negative than the measured ones.", "threshold_shift_of_all_cells_V": {"mean": -0.437, "standard_error": 0.065, "cells": 128, "mean_from_the_stack_with_no_layer": -0.172}, "r2SCAN": {"vacuum_step_hafnia_less_silica_eV": -0.942, "slab_gap_eV": 4.195, "highest_filled_state_shares": {"O": 0.94, "Si": 0.0, "Hf": 0.06, "Sc": 0.0, "La": 0.0}, "lowest_empty_state_shares": {"O": 0.47, "Si": 0.0, "Hf": 0.48, "Sc": 0.03, "La": 0.02}, "threshold_shift_V": -0.148, "largest_force_left_eV_per_angstrom": 0.082, "dopants": {"La": {"effective_coordination_number": 5.64, "oxygen_bond_angstrom": 2.452, "share_of_its_oxygens_on_Si": 0.18, "share_of_its_oxygens_on_Hf": 0.76}, "Sc": {"effective_coordination_number": 5.32, "oxygen_bond_angstrom": 2.105, "share_of_its_oxygens_on_Si": 0.11, "share_of_its_oxygens_on_Hf": 0.83}}, "Si_O_Si_bridges": 46, "oxygens_on_one_Si": 4, "O_O_bonds": 0}, "structure_from_the_learned_potentials": {"cell_angstrom": [10.5, 10.5, 29.0], "elements": "O O O Si O O Si Si O O O O O O Si O O Si Si O O O Si O O Si Si Si Si O O O Si Si O O O O O O O O O Si O Si O O O O O O Si Si Si O Si O Si O Si O O Si O Si Si O O O O O O O Hf Hf O O O Hf O O O Hf O Hf Hf O O O O Hf O Hf O O Hf O Hf O Hf O O Hf O Hf O O O O O O Hf O O O O Hf Hf Hf O O O O O Hf O Hf O O O Hf Hf Hf O O Hf O Hf O O O O O O O Sc Sc O Sc O La O O La O Sc La O La O O O O", "tags": "01010100010011000111100111110000001010000111001100110011100000001111001121211112211112222111111121111222212212222111221122211112121121122122112111111111111111111111", "positions_angstrom": [[1.491, 1.993, 8.653], [2.099, 4.251, 10.081], [9.067, 2.102, 5.148], [4.96, 9.056, 11.526], [9.126, 8.83, 7.305], [2.625, 6.029, 11.951], [10.117, 4.784, 8.029], [3.852, 3.66, 6.316], [1.049, 8.034, 7.372], [6.11, 9.14, 12.617], [8.272, 7.332, 5.305], [5.706, 0.946, 7.874], [7.32, 2.197, 9.563], [0.44, 10.155, 8.513], [5.2, 6.271, 6.931], [8.322, 10.027, 5.11], [3.523, 3.583, 7.877], [0.839, 0.782, 9.536], [1.885, 4.607, 11.663], [0.295, 4.684, 12.02], [0.843, 7.921, 11.948], [2.605, 4.09, 5.404], [10.39, 8.672, 8.308], [1.928, 0.229, 10.595], [9.054, 6.502, 11.529], [7.376, 2.592, 11.142], [8.682, 0.115, 10.876], [9.484, 4.965, 11.136], [1.323, 4.971, 5.779], [8.034, 4.657, 5.501], [4.728, 7.453, 5.925], [4.507, 6.543, 8.378], [7.152, 0.854, 8.626], [3.943, 8.838, 6.221], [2.563, 7.717, 9.916], [4.949, 4.838, 6.227], [9.931, 4.841, 9.598], [9.481, 3.463, 7.325], [6.614, 1.457, 5.429], [8.233, 0.871, 7.407], [0.058, 4.29, 5.039], [7.673, 10.19, 9.659], [2.372, 3.547, 12.731], [3.936, 7.886, 9.05], [1.112, 4.947, 7.407], [1.286, 8.006, 5.759], [9.967, 1.015, 10.414], [3.566, 2.216, 10.27], [4.82, 10.1, 5.794], [6.773, 6.34, 7.192], [8.435, 3.794, 11.451], [10.04, 7.917, 9.657], [9.26, 3.594, 5.708], [5.319, 1.043, 6.284], [2.691, 3.041, 9.161], [5.112, 8.17, 10.158], [3.323, 0.855, 11.15], [9.29, 6.03, 7.39], [9.034, 8.709, 5.681], [0.013, 8.662, 5.031], [8.076, 6.075, 6.308], [2.578, 8.879, 5.371], [1.52, 6.485, 5.282], [8.101, 0.973, 5.784], [7.896, 1.137, 11.901], [2.392, 7.573, 11.528], [9.87, 7.885, 11.254], [3.52, 8.521, 12.233], [3.565, 8.89, 7.8], [4.25, 2.17, 5.888], [3.235, 0.935, 12.756], [0.215, 4.421, 15.347], [6.896, 5.461, 23.262], [6.968, 3.838, 19.924], [4.184, 5.698, 23.362], [2.62, 8.765, 19.472], [10.309, 7.439, 19.968], [7.508, 0.85, 17.413], [9.606, 0.738, 18.79], [4.301, 1.796, 23.402], [8.208, 0.347, 23.404], [7.564, 3.48, 17.281], [4.004, 9.942, 18.62], [9.456, 0.218, 16.398], [0.622, 0.151, 15.324], [6.966, 7.389, 22.576], [1.402, 3.654, 21.793], [5.263, 7.411, 23.795], [10.482, 3.579, 23.382], [7.591, 8.788, 18.564], [9.924, 8.817, 17.397], [0.765, 2.097, 18.954], [6.059, 0.967, 19.633], [3.674, 3.222, 16.572], [5.698, 0.826, 14.493], [3.053, 5.178, 16.74], [9.559, 9.169, 23.197], [2.446, 6.823, 20.344], [2.866, 5.453, 18.842], [7.973, 6.042, 18.434], [7.924, 2.11, 19.055], [8.025, 8.147, 23.969], [8.311, 6.272, 21.431], [9.174, 5.198, 22.956], [5.691, 2.045, 21.969], [4.082, 1.543, 19.02], [2.715, 2.205, 22.32], [4.894, 5.486, 21.547], [8.236, 1.468, 21.025], [2.33, 5.111, 22.799], [2.979, 0.088, 23.561], [8.483, 9.102, 21.487], [6.386, 3.967, 21.814], [9.59, 3.511, 19.116], [3.236, 9.448, 21.276], [1.816, 3.91, 19.814], [10.258, 6.858, 23.442], [4.174, 9.025, 23.032], [4.343, 7.146, 16.68], [9.535, 4.319, 16.926], [4.632, 3.746, 23.876], [5.492, 0.106, 23.522], [8.019, 3.386, 22.86], [2.381, 2.076, 17.746], [8.113, 9.197, 15.453], [9.494, 9.162, 19.402], [4.374, 3.653, 18.591], [9.386, 1.89, 22.739], [0.33, 5.514, 18.029], [0.206, 0.441, 23.349], [4.697, 6.296, 18.613], [7.696, 7.606, 16.782], [6.828, 0.206, 21.896], [9.46, 5.694, 19.689], [0.979, 9.81, 19.716], [2.877, 7.439, 23.258], [1.688, 0.309, 21.828], [5.312, 3.534, 15.459], [1.294, 6.916, 22.05], [5.799, 8.86, 21.629], [0.307, 1.937, 21.184], [0.052, 5.186, 21.405], [0.836, 8.885, 22.165], [2.45, 1.267, 20.075], [6.014, 3.04, 11.749], [4.645, 10.498, 10.829], [6.059, 10.033, 18.067], [6.638, 2.031, 15.965], [9.08, 9.258, 11.706], [7.268, 10.292, 13.901], [2.519, 7.448, 17.878], [0.64, 2.44, 14.412], [10.247, 2.308, 16.89], [3.101, 8.026, 15.348], [3.481, 10.292, 14.942], [8.399, 1.296, 14.916], [6.239, 4.961, 18.208], [4.507, 2.94, 13.33], [2.846, 2.21, 15.074], [0.787, 7.083, 16.195], [5.574, 8.728, 16.618], [9.071, 6.332, 16.085], [6.174, 6.227, 16.467], [4.879, 1.422, 17.083]]}, "structure_after_r2SCAN": {"cell_angstrom": [10.5, 10.5, 29.0], "elements": "O O O Si O O Si Si O O O O O O Si O O Si Si O O O Si O O Si Si Si Si O O O Si Si O O O O O O O O O Si O Si O O O O O O Si Si Si O Si O Si O Si O O Si O Si Si O O O O O O O Hf Hf O O O Hf O O O Hf O Hf Hf O O O O Hf O Hf O O Hf O Hf O Hf O O Hf O Hf O O O O O O Hf O O O O Hf Hf Hf O O O O O Hf O Hf O O O Hf Hf Hf O O Hf O Hf O O O O O O O Sc Sc O Sc O La O O La O Sc La O La O O O O", "tags": "01010100010011000111100111110000001010000111001100110011100000001111001121211112211112222111111121111222212212222111221122211112121121122122112111111111111111111111", "positions_angstrom": [[1.491, 1.993, 8.653], [2.0, 4.315, 9.977], [9.067, 2.102, 5.148], [4.92, 9.133, 11.508], [9.126, 8.83, 7.305], [2.618, 5.986, 11.929], [10.117, 4.784, 8.029], [3.852, 3.66, 6.316], [1.049, 8.034, 7.372], [6.069, 9.378, 12.579], [8.272, 7.332, 5.305], [5.706, 0.946, 7.874], [7.31, 2.216, 9.541], [0.45, 10.14, 8.572], [5.2, 6.271, 6.931], [8.322, 10.027, 5.11], [3.523, 3.583, 7.877], [0.818, 0.815, 9.558], [1.764, 4.638, 11.558], [0.208, 4.848, 11.976], [0.843, 7.887, 11.924], [2.605, 4.09, 5.404], [10.39, 8.672, 8.308], [1.86, 0.339, 10.691], [8.951, 6.586, 11.493], [7.338, 2.627, 11.118], [8.682, 0.159, 10.86], [9.378, 5.053, 11.103], [1.323, 4.971, 5.779], [8.034, 4.657, 5.501], [4.728, 7.453, 5.925], [4.507, 6.543, 8.378], [7.152, 0.854, 8.626], [3.943, 8.838, 6.221], [2.572, 7.69, 9.901], [4.949, 4.838, 6.227], [9.857, 4.852, 9.585], [9.481, 3.463, 7.325], [6.614, 1.457, 5.429], [8.233, 0.871, 7.407], [0.058, 4.29, 5.039], [7.658, 10.2, 9.666], [2.143, 3.466, 12.534], [3.952, 7.895, 9.056], [1.112, 4.947, 7.407], [1.286, 8.006, 5.759], [9.915, 1.102, 10.355], [3.532, 2.308, 10.291], [4.82, 10.1, 5.794], [6.773, 6.34, 7.192], [8.356, 3.867, 11.439], [10.059, 7.876, 9.633], [9.26, 3.594, 5.708], [5.319, 1.043, 6.284], [2.658, 3.071, 9.149], [5.127, 8.22, 10.148], [3.289, 0.95, 11.189], [9.29, 6.03, 7.39], [9.034, 8.709, 5.681], [0.013, 8.662, 5.031], [8.076, 6.075, 6.308], [2.578, 8.879, 5.371], [1.52, 6.485, 5.282], [8.101, 0.973, 5.784], [7.903, 1.195, 11.88], [2.403, 7.552, 11.514], [9.868, 7.912, 11.228], [3.536, 8.482, 12.203], [3.565, 8.89, 7.8], [4.25, 2.17, 5.888], [3.306, 1.068, 12.784], [0.149, 4.945, 15.339], [6.694, 6.026, 23.157], [6.767, 4.404, 19.816], [3.982, 6.263, 23.257], [2.4, 9.328, 19.366], [10.112, 7.998, 19.88], [7.283, 1.382, 17.309], [9.376, 1.257, 18.679], [4.098, 2.36, 23.296], [8.006, 0.911, 23.299], [7.36, 4.025, 17.178], [3.76, 10.536, 18.526], [9.228, 0.719, 16.343], [0.41, 0.665, 15.324], [6.763, 7.953, 22.471], [1.2, 4.219, 21.688], [5.06, 7.976, 23.69], [10.28, 4.143, 23.276], [7.331, 9.312, 18.471], [9.627, 9.274, 17.312], [0.565, 2.627, 18.862], [5.851, 1.527, 19.512], [3.498, 3.784, 16.452], [5.547, 1.311, 14.442], [2.84, 5.74, 16.622], [9.356, 9.733, 23.092], [2.242, 7.377, 20.232], [2.664, 6.008, 18.746], [7.858, 6.549, 18.302], [7.704, 2.653, 18.948], [7.822, 8.711, 23.864], [8.109, 6.836, 21.326], [8.972, 5.763, 22.851], [5.489, 2.61, 21.864], [3.868, 2.116, 18.914], [2.512, 2.77, 22.215], [4.692, 6.05, 21.442], [8.031, 2.031, 20.915], [2.128, 5.676, 22.694], [2.777, 0.652, 23.456], [8.281, 9.667, 21.382], [6.184, 4.532, 21.709], [9.398, 4.043, 19.016], [3.024, 10.002, 21.167], [1.635, 4.46, 19.719], [10.055, 7.423, 23.337], [3.971, 9.59, 22.926], [4.158, 7.688, 16.561], [9.369, 4.849, 16.866], [4.429, 4.31, 23.771], [5.29, 0.671, 23.417], [7.817, 3.95, 22.755], [2.172, 2.662, 17.647], [7.88, 9.699, 15.387], [9.262, 9.702, 19.31], [4.192, 4.218, 18.454], [9.183, 2.455, 22.633], [0.196, 6.038, 17.963], [0.004, 1.005, 23.244], [4.516, 6.84, 18.486], [7.67, 8.11, 16.696], [6.626, 0.77, 21.791], [9.302, 6.24, 19.606], [0.761, 10.373, 19.577], [2.675, 8.003, 23.152], [1.485, 0.874, 21.723], [5.118, 4.063, 15.306], [1.092, 7.48, 21.945], [5.596, 9.424, 21.523], [0.102, 2.501, 21.075], [-0.144, 5.745, 21.31], [0.634, 9.449, 22.06], [2.242, 1.825, 19.972], [5.958, 3.0, 11.729], [4.518, 10.519, 10.749], [5.827, 10.567, 17.966], [6.474, 2.566, 15.85], [9.151, 9.32, 11.653], [7.061, 10.728, 13.838], [2.358, 8.018, 17.766], [0.435, 2.871, 14.407], [10.009, 2.827, 16.794], [2.843, 8.429, 15.21], [3.369, 10.781, 15.129], [8.22, 1.788, 14.826], [6.069, 5.528, 18.11], [4.354, 3.245, 13.222], [2.687, 2.701, 14.999], [0.755, 7.401, 16.003], [5.095, 9.438, 16.453], [8.937, 6.791, 15.95], [6.04, 6.88, 16.386], [4.665, 1.981, 16.971]]}, "run_times": ["melt and quench of 2 cells with the learned potential PET-MAD, 64 runs (164 atoms): 2,180 to 5,998 s each on 4 vCPUs (AMD EPYC, Intel Xeon).", "r²SCAN relaxation, 128 runs (164 atoms): 141 to 934 s each on 16 vCPUs (AMD EPYC, Intel Xeon).", "HSE06 single point, 4 runs (164 atoms): 595 to 769 s each on 16 vCPUs (AMD EPYC, Intel Xeon)."]}